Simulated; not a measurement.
{"material": "NiAl(110) on NaF(110) (rock salt structure)", "family": "metal films on oxides and halides", "design": {"metal": "NiAl(110)", "substrate": "NaF(110)"}, "interface": "NiAl(110) on NaF(110) (rock salt structure)", "metal_structure": "caesium chloride", "model": "A clean film on a clean face, at 0 K. It is strained to a common cell with at least six of its atoms to a layer, and never to a smaller one or a multiple of that, even where the two lattices match, so it usually meets the face at many different sites. The work of adhesion is the work to part them, or twice the metal's surface energy if that is less. The contact angle follows from it by the Young–Dupré equation.", "method": "r²SCAN+rVV10 with PAW at 450 eV, in the DFT code. The learned potential PET-MAD searched for the face's reconstruction and the film's placing, and DFT relaxed the lowest that it found, with the ceramic's lower half held and the film's outer layers rigid. There is no dipole correction. Each material's crystal and surface energy, and an insulator's band edges, were calculated once beforehand, and aren't among this design's timed runs.", "check_against_measurements": {"summary": "The work of adhesion was compared with published wetting, mostly read at second hand (Harding 1970, Ogino 1973, Li 1992, Gladkikh 2015, and others). Nearly all is of liquid drops, whose works were divided by 0.78, the median ratio of the liquids' measured tensions to the calculated surface energies. On 46 pairs, changes were 0.73 J/m² off, against 0.84 for predicting none, but changes of substrate alone were no better than predicting none, and Fe, Co and Ni on silica came out about 1 J/m² too low. So the least change is supported only for a change of metal. A single contact angle, fitted to all pairs, does better, at 0.60. Pairs that reacted in the laboratory were left out, though some are allowed here, such as Ti on MgO. The angle was not scored, and the height and the barrier are unchecked. Three pairs that were found later, on Y₂O₃ and BaTiO₃, were missed by 0.4 to 0.6 J/m², and leave those figures nearly as they are. Only 16 of the listed crystals were compared, so the rest are unchecked, as are films of Sb, Bi and compounds.", "properties": {"work of adhesion": {"bar": "missed, with an error in a change of 0.73 J/m² where at most 0.45 was allowed, and 73% of signs right where 80% were needed", "least_change_taken_as_resolved": "0.8 J/m²"}}, "failed": {"a work of adhesion's change between two substrates": "an error in a change of 0.68 J/m², against a bar of 0.45 and 0.60 for predicting no change"}}, "warnings": ["The film is perfectly ordered, and none of its elements is let gather at a face. Its contact angle is only formal."], "caution": "Some of these results are doubtful; see the notes after them.", "work_of_adhesion_J_per_m2": 0.71, "work_to_part_J_per_m2": 0.71, "work_to_part_before_sides_relax_J_per_m2": 1.19, "work_to_part_by_PET_MAD_J_per_m2": 0.54, "given_back_as_sides_relax_J_per_m2": {"film": 0.25, "ceramic": 0.23}, "contact_angle_degrees": 130, "metal_surface_energy_J_per_m2": 2.0, "ceramic_surface_energy_mean_of_both_faces_J_per_m2": 0.83, "first_layer_above_highest_ceramic_atom_angstrom": 2.34, "first_layer_to_nearest_ceramic_atom": {"Al–F": {"least_angstrom": 1.91, "mean_angstrom": 2.73, "film_atoms": 4, "film_atoms_near_the_least": 2, "near_means_within_angstrom": 0.35}, "Al–Na": {"least_angstrom": 2.94, "mean_angstrom": 3.08, "film_atoms": 4, "film_atoms_near_the_least": 4, "near_means_within_angstrom": 0.35}, "Ni–F": {"least_angstrom": 3.08, "mean_angstrom": 3.34, "film_atoms": 4, "film_atoms_near_the_least": 2, "near_means_within_angstrom": 0.35}, "Ni–Na": {"least_angstrom": 2.78, "mean_angstrom": 3.36, "film_atoms": 4, "film_atoms_near_the_least": 1, "near_means_within_angstrom": 0.35}}, "in_the_top_angstrom_of_a_cell_of_the_bare_face": "1 F and 1 Na", "area_angstrom2": 44.3, "film_principal_strains": [-0.0204, -0.0204], "angle_as_laid_between_film_shortest_in_plane_bond_and_face_shortest_repeat_degrees": 0.0, "k_mesh": [5, 3, 1], "electron_barrier_with_HSE06_edges_eV": 2.54, "ceramic_HSE06_gap_on_its_mesh_eV": 8.73, "barrier_range_over_the_middle_atoms_eV": 0.33, "barrier_definition": "The bulk's HSE06 conduction edge, lined up on the electrostatic potential at the slab's middle atoms, less the slab's r²SCAN+rVV10 Fermi level. The range is the span of those atoms' line-ups. That span is between single sites of a thin, relaxed slab, and isn't the mean's error. In 173 test designs the innermost atoms alone moved the mean by at most about 0.25 eV.", "bulk_HSE06_and_r2SCAN_edges_seconds_on_16_CPUs": 4, "crystals": ["NiAl is indexed in Pm-3m, with a = 2.857 Å, as DFT relaxed it. It started from the Crystallography Open Database's entry 9008802, which PET-MAD relaxed first."], "structure_relaxed_by_PET_MAD": {"cell_angstrom": [[3.232, 4.571, 0.0], [-6.464, 4.571, 0.0], [0.0, 0.0, 27.928]], "elements": ["F", "F", "F", "Na", "Na", "Na", "F", "F", "F", "Na", "Na", "Na", "F", "F", "F", "Na", "Na", "Na", "F", "F", "F", "Na", "Na", "Na", "F", "F", "F", "Na", "Na", "Na", "F", "F", "F", "Na", "Na", "Na", "Al", "Al", "Al", "Al", "Ni", "Ni", "Ni", "Ni", "Al", "Al", "Al", "Al", "Ni", "Ni", "Ni", "Ni", "Al", "Al", "Al", "Al", "Ni", "Ni", "Ni", "Ni", "Al", "Al", "Al", "Al", "Ni", "Ni", "Ni", "Ni"], "positions_angstrom": [[-3.232, 6.853, 5.5], [-0.0, 2.282, 5.5], [-0.0, 6.853, 5.5], [-3.231, 4.568, 5.534], [-3.231, 9.138, 5.534], [0.001, 4.568, 5.534], [-1.615, 4.569, 7.065], [-4.847, 4.569, 7.065], [1.616, 4.569, 7.065], [-1.616, 6.854, 7.053], [-4.848, 6.854, 7.053], [-1.616, 2.283, 7.053], [-3.232, 6.856, 8.72], [-0.0, 2.285, 8.72], [-3.232, 2.285, 8.72], [-3.232, 4.571, 8.72], [0.0, 0.0, 8.72], [-0.0, 4.571, 8.72], [-1.615, 4.576, 10.31], [-4.872, 4.589, 10.419], [1.642, 4.564, 10.421], [-1.621, 6.866, 10.303], [1.616, 2.29, 10.32], [-1.613, 2.287, 10.301], [-3.247, 6.932, 12.078], [0.016, 2.233, 12.076], [-0.001, 6.867, 11.93], [-3.218, 4.6, 11.917], [3.232, 4.582, 12.047], [-0.017, 4.563, 11.916], [-1.616, 4.58, 13.348], [-4.488, 4.567, 13.882], [1.251, 4.625, 13.886], [-1.513, 6.705, 13.532], [1.613, 2.308, 13.636], [-1.718, 2.452, 13.527], [-0.782, 2.328, 16.357], [-4.088, 4.581, 15.71], [0.854, 4.622, 15.717], [-2.455, 6.88, 16.356], [-1.619, 4.604, 16.336], [1.613, 2.314, 16.445], [-3.234, 2.315, 16.364], [-0.0, 0.034, 16.451], [-2.424, 3.472, 18.33], [0.804, 1.17, 18.385], [-0.814, 5.735, 18.33], [2.422, 3.466, 18.382], [0.01, 3.472, 18.394], [-3.247, 5.735, 18.395], [-1.637, 1.171, 18.378], [-4.832, 3.465, 18.377], [-0.81, 2.318, 20.407], [-4.042, 4.603, 20.407], [0.806, 4.603, 20.407], [-2.426, 6.888, 20.407], [-1.618, 4.603, 20.407], [1.614, 2.318, 20.407], [-3.234, 2.318, 20.407], [-0.002, 0.032, 20.407], [-2.426, 3.46, 22.428], [0.806, 1.175, 22.428], [-0.81, 5.746, 22.428], [2.422, 3.46, 22.428], [-0.002, 3.46, 22.428], [-3.234, 5.746, 22.428], [-1.618, 1.175, 22.428], [-4.85, 3.46, 22.428]]}, "structure_relaxed_by_DFT": {"cell_angstrom": [[3.232, 4.571, 0.0], [-6.464, 4.571, 0.0], [0.0, 0.0, 27.928]], "elements": ["F", "F", "F", "Na", "Na", "Na", "F", "F", "F", "Na", "Na", "Na", "F", "F", "F", "Na", "Na", "Na", "F", "F", "F", "Na", "Na", "Na", "F", "F", "F", "Na", "Na", "Na", "F", "F", "F", "Na", "Na", "Na", "Al", "Al", "Al", "Al", "Ni", "Ni", "Ni", "Ni", "Al", "Al", "Al", "Al", "Ni", "Ni", "Ni", "Ni", "Al", "Al", "Al", "Al", "Ni", "Ni", "Ni", "Ni", "Al", "Al", "Al", "Al", "Ni", "Ni", "Ni", "Ni"], "positions_angstrom": [[-3.232, 6.853, 5.5], [-0.0, 2.282, 5.5], [-0.0, 6.853, 5.5], [-3.231, 4.568, 5.534], [-3.231, 9.138, 5.534], [0.001, 4.568, 5.534], [-1.615, 4.569, 7.065], [-4.847, 4.569, 7.065], [1.616, 4.569, 7.065], [-1.616, 6.854, 7.053], [-4.848, 6.854, 7.053], [-1.616, 2.283, 7.053], [-3.232, 6.856, 8.72], [0.0, 2.285, 8.72], [-3.232, 2.285, 8.72], [-3.232, 4.571, 8.72], [0.0, 0.0, 8.72], [0.0, 4.571, 8.72], [-1.616, 4.574, 10.276], [-4.878, 4.585, 10.391], [1.646, 4.565, 10.392], [-1.626, 6.858, 10.319], [1.616, 2.29, 10.331], [-1.606, 2.292, 10.318], [-3.257, 6.928, 12.028], [0.024, 2.231, 12.027], [-0.001, 6.864, 11.892], [-3.239, 4.594, 11.906], [3.233, 4.579, 12.086], [0.006, 4.564, 11.905], [-1.615, 4.58, 13.25], [-4.477, 4.548, 13.859], [1.244, 4.627, 13.859], [-1.512, 6.693, 13.532], [1.614, 2.301, 13.634], [-1.72, 2.467, 13.529], [-0.784, 2.32, 16.317], [-4.088, 4.571, 15.726], [0.855, 4.614, 15.727], [-2.453, 6.871, 16.317], [-1.617, 4.596, 16.326], [1.614, 2.308, 16.415], [-3.234, 2.308, 16.349], [-0.001, 0.026, 16.428], [-2.418, 3.457, 18.291], [0.799, 1.171, 18.338], [-0.82, 5.737, 18.293], [2.427, 3.452, 18.336], [0.014, 3.477, 18.346], [-3.251, 5.717, 18.347], [-1.64, 1.152, 18.335], [-4.829, 3.471, 18.334], [-0.812, 2.313, 20.356], [-4.044, 4.598, 20.356], [0.804, 4.598, 20.356], [-2.428, 6.883, 20.356], [-1.62, 4.598, 20.356], [1.612, 2.313, 20.356], [-3.236, 2.313, 20.356], [-0.004, 0.027, 20.356], [-2.428, 3.455, 22.377], [0.804, 1.17, 22.377], [-0.812, 5.741, 22.377], [2.42, 3.455, 22.377], [-0.004, 3.455, 22.377], [-3.236, 5.741, 22.377], [-1.62, 1.17, 22.377], [-4.852, 3.455, 22.377]]}, "notes_on_the_results": {"warnings": ["The ceramic's top, from which the height is taken, is at its highest F, and 0.34 Å above the bare face's. Of the atoms in its outer 1 Å, 2 of 3 F have risen by 0.34 Å, 1 of 3 Na has risen by 0.15 Å and 1 of 3 F has sunk by 0.25 Å. The rest have kept their heights within 0.1 Å."]}, "run_times": ["search of a film's placings with PET-MAD (68 atoms): 57 s on 16 vCPUs (AMD EPYC).", "r²SCAN+rVV10 relaxation of a slab, 5 runs (32 to 68 atoms): 31 to 175 s each on 16 vCPUs (AMD EPYC, Intel Xeon).", "r²SCAN+rVV10 levels of a slab (68 atoms): 35 s on 16 vCPUs (AMD EPYC)."]}